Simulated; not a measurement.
{"formula": "Hf4Co3Rh", "space_group": "R-3m", "property": "plasma frequency and Fermi velocity", "method": {"name": "r²SCAN", "program": "The DFT code and BoltzTraP2 26.3.1", "known_error": "In our tests on 28 metals, its plasma frequencies missed the measured ones by 13% in the median and were mostly too high, most of all in the magnets Fe and FeSn, at 1.7 and 2.6 times the measured."}, "notes": ["BoltzTraP2 interpolated the bands from 1248 irreducible k-points. The sums over the Fermi surface are at 300 K, without spin–orbit coupling. The plasma frequency is Drude's, unscreened. All electrons are taken to have one mean free path λ, which isn't calculated. Correlations that make electrons heavier are left out.", "These are the figures of the magnetic order that is given, and can change much with that order.", "The remaining notes are on the crystal's structure and ground state.", "r²SCAN puts the magnetic metals Cr, Fe and Co too low in energy beside many of their compounds, so one that has been made can seem unstable, most of all where that element is among its competing phases.", "r²SCAN can give a metal moments that are too large, or that the real one lacks, and can choose the wrong order."], "values": {"plasma_frequency_eV": 3.68, "rms_fermi_velocity_1e5_m_per_s": 4.61, "resistivity_times_mean_free_path_1e-16_ohm_m2": 17.7, "lowest_plasma_frequency_eV": 3.61, "highest_plasma_frequency_eV": 3.81, "resistivity_times_mean_free_path_along_best_axis_1e-16_ohm_m2": 16.4, "resistivity_times_mean_free_path_along_worst_axis_1e-16_ohm_m2": 18.5, "spin_polarisation_of_current_percent": 38}, "structure": {"cell": {"a": 4.517, "c": 22.161}, "sites": [["Hf", "6c", 0, 0, 0.1232], ["Hf", "6c", 0, 0, 0.373], ["Co", "3a", 0, 0, 0], ["Co", "6c", 0, 0, 0.2504], ["Rh", "3b", 0, 0, 0.5]], "relaxed_in": "r²SCAN", "starting_structure": "a calculated one from the Alexandria database"}, "ground_state": {"method": "r²SCAN", "program": "dft", "energy_above_hull_meV_per_atom": 19, "magnetic_order": "ferromagnetic"}, "notes_on_the_results": {"notes": ["The plasma frequency is 3.61 eV in the ab plane and 3.81 along c, with a root mean square of 3.68.", "The resistivity times λ is 18.5 × 10⁻¹⁶ Ω m² in the ab plane and 16.4 along c, with a harmonic mean of 17.7.", "The mean plasma frequency is 3.06 eV for the majority spin and 2.04 eV for the minority spin, which add in squares. In these sums the two spins have 0.31 and 0.08 states per eV and atom, with root-mean-square velocities of 4.32 and 5.59 × 10⁵ m/s. With one relaxation time, the current's spin polarisation is 38%, in favour of the majority spin."]}, "run_times": {"this_property": ["r²SCAN single point with band energies, 8 runs (8 atoms, 864 k-points, spin-polarised): from 16 s (bands at 58 k-points) to 45 s (bands at 320 k-points) on 16 vCPUs, summing to 4.9 min.", "BoltzTraP2, band interpolation and Boltzmann transport, 4 runs (8 atoms, 10 bands): from 5 s (58 irreducible k-points) to 15 s (1,248 irreducible k-points) on 4 vCPUs (AMD EPYC), summing to 34 s.", "Together these used 80 vCPU-minutes."]}}